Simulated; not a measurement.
{"formula": "Sc2Ni4Ga3", "space_group": "Cmce", "property": "Bader charges", "method": {"name": "r²SCAN, with Bader's analysis of the density", "program": "our DFT code", "known_error": "In our tests on over 100 crystals, our DFT code's and VASP's mean charges of an element differed by 0.01 e in the median, and by about 0.3 e at most, in perchlorates, where our DFT code's match a calculation with all the electrons."}, "notes": ["Sites are numbered by element in the order of the structure's list, and are given only where an element's atoms differ by 0.05 e or more.", "A Bader charge is not an oxidation state: in a salt it's usually smaller, and in an alloy it also counts how the atoms share the space.", "Our own script averages the atoms' charges, and gives any maximum of the density on a bond between two like atoms of a non-metal or metalloid to those atoms.", "Electrons between the atoms, as in an electride, count as an atom's unless the density has a maximum there."], "structure": {"cell": {"a": 5.138, "b": 14.412, "c": 6.891}, "sites": [["Sc", "8f", 0, 0.1025, 0.4106], ["Ni", "8e", 0.25, 0.4299, 0.25], ["Ni", "8f", 0, 0.1709, 0.013], ["Ga", "4a", 0, 0, 0], ["Ga", "8e", 0.25, 0.2623, 0.25]], "relaxed_in": "r²SCAN", "starting_structure": "a calculated one from the Alexandria database"}, "values": {"mean_charges_e": {"Sc": 1.58, "Ni": -0.7, "Ga": -0.11}, "charges_of_unlike_sites_e": {"Ga1": -0.22, "Ga2": -0.06}, "mean_basin_volumes_Å3": {"Sc": 11.1, "Ni": 15.2, "Ga": 14.9}}, "ground_state": {"method": "r²SCAN", "program": "our DFT code", "energy_above_hull_meV_per_atom": 40, "magnetic_order": "none"}, "run_times": {"this_property": ["Our DFT code, r²SCAN single point with Bader charges (18 atoms, 360 k-points): 27 s on 16 vCPUs (AMD EPYC)."]}}